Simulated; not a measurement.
{"formula": "FrCuThS3", "space_group": "Cmcm", "property": "spin–orbit splittings at the band edges", "method": {"name": "r²SCAN with spin–orbit coupling", "program": "dft", "known_error": "In our tests on 11 semiconductors with no atom heavier than tellurium, r²SCAN's split-off energies were typically 5% under the measured ones (in Carrier and Wei, arXiv:cond-mat/0403409), while its gaps are usually too narrow, and its spin splittings have had only one test against measurement (Sakano et al., arXiv:1205.3005)."}, "notes": ["The bands, and so the gap, were made self-consistent with spin–orbit coupling, with no atom moved.", "The crystal has an inversion, which with time reversal keeps every level twofold, so no band's spins are split.", "Coordinates of k are in the reciprocal axes of the conventional cell.", "The remaining notes are on the crystal's structure and ground state.", "Nearly all the compounds of Fr from which the hull is built are copies of like elements' compounds, so a missing competing phase is likelier than usual.", "r²SCAN+rVV10 puts Cu's and Ag's filled d levels too high, so such a compound's gap is typically 0.6 to 1.1 eV too narrow, and can close."], "values": {"r²SCAN_gap_without_the_coupling_eV": 2.24, "r²SCAN_gap_with_the_coupling_eV": 2.23, "valence_top_at": "near k = (0, 1, 0.26)", "conduction_bottom_at": "zone-boundary point k = (0, 1, 0)", "valence_spin_splitting_meV": 0, "valence_spin_splitting_coefficient_α_eV_Å": 0, "conduction_spin_splitting_meV": 0, "conduction_spin_splitting_coefficient_α_eV_Å": 0}, "structure": {"cell": {"a": 4.1, "b": 15.488, "c": 10.586}, "sites": [["Fr", "4c", 0, 0.2602, 0.25], ["Cu", "4c", 0, 0.5346, 0.25], ["Th", "4a", 0, 0, 0], ["S", "4c", 0, 0.9486, 0.25], ["S", "8f", 0, 0.386, 0.5644]], "relaxed_in": "r²SCAN+rVV10", "starting_structure": "a guess, made by putting other elements into another crystal's structure, with its cell estimated from like compounds, by learned potentials and a fit to DFT's volumes"}, "ground_state": {"method": "r²SCAN+rVV10", "program": "dft", "energy_above_hull_meV_per_atom": 0, "magnetic_order": "none"}, "notes_on_the_results": {"notes": ["Without the coupling, neither edge is a threefold level that lies clear of the other bands, so no split-off energy is given."]}, "run_times": {"this_property": ["r²SCAN single point, 2 runs (12 atoms): 23 s (48 k-points) and 39 s (120 k-points) on 4 vCPUs (Intel Xeon).", "r²SCAN single point with band energies (12 atoms, 48 k-points, bands at 53 k-points): 19 s on 16 vCPUs (Intel Xeon).", "r²SCAN single point with band energies (12 atoms, 48 k-points, bands at 15 k-points): 32 s on 4 vCPUs (Intel Xeon).", "r²SCAN+SOC single point with band energies (12 atoms, 48 k-points, with a search for the band edges over many further k-points): 5.8 min on 16 vCPUs (Intel Xeon).", "Together these used 1.7 vCPU-hours."]}}